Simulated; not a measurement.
{"formula": "Na3Cr(PO4)2", "space_group": "C2/m", "property": "magnetocrystalline anisotropy and orbital moments", "method": {"name": "r²SCAN with spin–orbit coupling, in the projected form, by second variation", "program": "dft", "known_error": "On insulators with first-row d³ or high-spin d⁵ ions in our tests, it missed the measured anisotropy by up to 0.35 meV per magnetic atom. On eight of those in the DFT code, second variation missed by up to 0.13 meV, which was half of that crystal's measured value, and gave the wrong sign for one with a tiny anisotropy. r²SCAN has no unique form for spins that can tilt. On 60 random magnets with small cells, in the DFT code but with older PAW data and coarser k-meshes, the spin–orbit part in its multicollinear form, which we trust less, differed from the projected form's by a median of 21%, and had the other sign for 6. In the projected form, second variation came within 10% of self-consistent runs for 56 of the 58 of those that had both."}, "notes": ["These values belong to the calculated collinear order, which may well not be the real one, and another order would have others.", "In the calculated order, spins are opposed in half of the Cr–Cr pairs at 4.98 Å and in all at 5.30 Å. The real crystal's pattern can be another.", "Spin–orbit coupling is added to the collinear state by second variation. In r²SCAN the spin moments within atomic spheres are Cr ±2.43 μB. This calculation leaves out the U, so its moments and gap differ from the ground state's. Without spin–orbit coupling, and on a rough k-mesh, the gap is about 3.2 eV.", "The anisotropy is for 0 K, and includes the dipolar energy. We haven't tested the orbital moments against measurements.", "The remaining notes are on the crystal's structure and ground state.", "In our tests on oxides, the gap in r²SCAN with a U missed measured ones by 0.5 eV on average, and was about as often too wide as too narrow.", "r²SCAN+U can choose the wrong magnetic order, or give one to a crystal that really has none."], "caution": "Some of these results are doubtful; see the notes after them.", "values": {"anisotropy_constant_MJ_per_m3": 0.026, "anisotropy_energy_meV_per_magnetic_atom": 0.025, "easy_axis": "[−0.24 0.08 1]", "hard_axis": "[0.32 1 0.07]", "direction_is_clear_of_the_known_error": false, "orbital_moments_μB": {"spins along [−0.24 0.08 1]": {"Cr": -0.026}, "spins along [1 −0.84 0.41]": {"Cr": -0.026}}}, "structure": {"cell": {"a": 8.423, "b": 5.304, "c": 6.969, "beta": 90.79}, "sites": [["Na", "2a", 0, 0, 0], ["Na", "4i", 0.3064, 0, 0.7751], ["Cr", "2c", 0, 0, 0.5], ["P", "4i", 0.3467, 0, 0.2841], ["O", "4i", 0.2301, 0, 0.451], ["O", "4i", 0.2607, 0, 0.093], ["O", "8j", 0.0436, 0.2624, 0.7032]], "relaxed_in": "r²SCAN+U (U = 1 eV on Cr)", "starting_structure": "a calculated one, made by putting other elements into a structure from the Materials Project or the Crystallography Open Database and relaxing it with the learned potential PET-OMat"}, "ground_state": {"method": "r²SCAN+U", "program": "dft", "energy_above_hull_meV_per_atom": 0, "magnetic_order": "antiferromagnetic"}, "notes_on_the_results": {"notes": ["The easiest direction comes out as [−0.24 0.08 1]. Spins along [1 −0.84 0.41] cost 0.0249 meV per magnetic atom more, and along [0.32 1 0.07], the hardest, 0.0451. The barrier between the first two is K = 0.0256 MJ/m³. K is less than semilocal functionals usually miss by in an insulator, so which direction is easier isn't settled. The order has less symmetry than the crystal, and this is for the domain whose spins are reversed by the shortest step along [110] and kept by that along [1 −1 0].", "In meV per magnetic atom, the energy along [1 −0.84 0.41] less that along [−0.24 0.08 1] is made of +0.0314 from spin–orbit coupling in second variation and −0.0065 from the dipolar fields between the atoms (without a sample's shape). Half the change in each element's spin–orbit energy is Na +0.0000, Cr +0.0321, P −0.0003, O −0.0002. That splits what two elements cause together equally between them, and would add up to the first part if second order were exact.", "Orbital moments are means over a site's atoms, projected on orthogonalised (Löwdin) atomic orbitals, in second variation, and positive where parallel to the atom's spin.", "The dipolar part is summed over the spin density of the run without spin–orbit coupling. It leaves out each atom's field on itself, taking an atom to be all the points that lie nearest to it. With touching spheres as the atoms, it would be −0.0037 meV per magnetic atom, in place of −0.0065.", "In its projected form, r²SCAN sees the spin density only along the direction that is being tested, so a tilt of the spins away from that direction has no exchange field.", "The finest k-mesh has 360 points, with a smearing of 0.05 eV. The directions are compared by their free energies at that smearing. The PAW data and the cutoff, of 594 eV, are the defaults of the DFT code."]}, "run_times": {"this_property": ["r²SCAN single point (28 atoms, 45 k-points, spin-polarised): 25 s on 8 vCPUs (Intel Xeon).", "NumPy and SciPy, dipolar sum over the spin density: 12 s on 8 vCPUs (Intel Xeon).", "r²SCAN single point with force-theorem magnetic anisotropy, continued from the converged state (28 atoms, 45 k-points, 360-point k-mesh for the non-self-consistent bands, spin-polarised): 6.2 min on 8 vCPUs (Intel Xeon).", "Together these used 55 vCPU-minutes."]}}